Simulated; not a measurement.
{"formula": "ZnInCl3", "space_group": "P1", "property": "effective masses", "method": {"name": "r²SCAN+rVV10 without spin–orbit coupling or phonons, as the bare bands' conductivity masses, averaged over each edge's carriers at 300 K", "program": "The DFT code and BoltzTraP2 26.3.1", "known_error": "In our tests against HSE06 with spin–orbit coupling, r²SCAN's mean masses were 8% off for the electrons of 12 semiconductors and 13% off for the holes of nine, which were mostly too light."}, "notes": ["A carrier's mass is the harmonic mean over directions.", "The distance to the next band is the least at one k-point, among the states within 0.1 eV of the edge.", "Spin–orbit coupling on its heavy atoms can change the masses markedly.", "Coordinates of k are in the reciprocal axes of the conventional cell.", "The remaining notes are on the crystal's structure and ground state.", "The gap of a halide in r²SCAN+rVV10 is typically 25 to 35% too narrow, by our tests."], "caution": "The crystal's structure or ground state is in some doubt; see the notes after the results.", "structure": {"cell": {"a": 6.306, "b": 5.942, "c": 7.115, "alpha": 82.07, "beta": 90.02, "gamma": 87.5}, "sites": [["Zn", "1a", 0, 0, 0], ["Zn", "1a", 0.4996, 0.0463, 0.6944], ["In", "1a", 0.0511, 0.6495, 0.5584], ["In", "1a", 0.5576, 0.5227, 0.1553], ["Cl", "1a", 0.0331, 0.6228, -0.0067], ["Cl", "1a", 0.3067, 0.2214, 0.4524], ["Cl", "1a", 0.3424, 0.1215, 0.9746], ["Cl", "1a", 0.5215, 0.6707, 0.6867], ["Cl", "1a", 0.8391, 0.1666, 0.7198], ["Cl", "1a", 0.8139, 0.087, 0.2444]], "relaxed_in": "r²SCAN+rVV10", "starting_structure": "a calculated one from the Open Quantum Materials Database"}, "values": {"electron_mass_mₑ": 0.59, "electron_masses_by_direction_mₑ": {"at 17° from a": 0.42, "at 18° from c": 0.54, "at 5° from the normal to the ac plane": 1.1}, "electron_density_of_states_mass_mₑ": 0.97, "effective_density_of_conduction_states_at_300_K_per_cm3": 2.4e+19, "conduction_bottom_at": "near k = (−0.36, 0.01, 0.49)", "distance_to_the_next_conduction_band_eV": 0.14, "hole_mass_mₑ": 3.0, "hole_masses_by_direction_mₑ": {"at 19° from the normal to the ab plane": 1.9, "at 25° from [1−10]": 3.2, "at 20° from [110]": 6.6}, "hole_density_of_states_mass_mₑ": 5.2, "effective_density_of_valence_states_at_300_K_per_cm3": 3e+20, "valence_top_at": "zone-boundary point k = (0.5, 0, −0.5)", "distance_to_the_next_valence_band_eV": 0.11}, "ground_state": {"method": "r²SCAN+rVV10", "program": "dft", "energy_above_hull_meV_per_atom": 11, "magnetic_order": "none"}, "notes_on_the_results": {"notes": ["The remaining notes are on the crystal's structure and ground state.", "The crystal's relaxation moved far from the starting structure."]}, "run_times": {"this_property": ["r²SCAN+rVV10 single point with band energies, 5 runs (10 atoms, 40 k-points): from 9 s (bands at 320 k-points) to 21 s (bands at 290 k-points) on 16 vCPUs, summing to 74 s.", "r²SCAN+rVV10 single point with band energies (10 atoms, 40 k-points, bands at 1 k-point): 15 s on 4 vCPUs (Intel Xeon).", "BoltzTraP2, band interpolation and Boltzmann transport (10 atoms, 4 bands, 617 irreducible k-points): 8 s on 4 vCPUs (AMD EPYC).", "Together these used 21 vCPU-minutes."]}}